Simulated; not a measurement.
{"fragment": "Ir", "formula": "Ir", "covered_by": "B*, 18 in the cell, or 16.4 a nm²", "face": "Ir(211)", "about": "Part of a network of reactions for the thermal atomic layer deposition of Ir on itself. The slab was cut from the crystal at rev-vdW-DF2's lattice (a = 3.859 Å), and is 8.5 Å thick, with its lowest 50% of atoms held. It has (111) terraces three atoms wide, between (100) steps. In rev-vdW-DF2's tests of this slab with Cl, CO and an adatom, a finer k-mesh than the energies' moved an energy of adsorption by up to 0.008 eV (0.4%), a wider cell (where the site was the same) by 0.009 eV (0.5%), and more held layers by 0.02 eV (1.2%), where the percentages are of those energies' mean size.", "method": "Plane-wave PAW DFT in our DFT code. rev-vdW-DF2 made the structures and vibrations, from starts that learned potentials proposed, and r²SCAN+rVV10, optB88-vdW and RPBE are single points on those structures. optB88-vdW is close kin to rev-vdW-DF2, so their agreement shows little. RPBE has no dispersion, so it binds large fragments too weakly, to the slab and to each other. A star marks what is adsorbed. Energies are electronic, with no zero-point energy unless they say so. PET-MAD ran with D3 dispersion. The slab is Ir72, with its lowest 36 atoms held, in a cell of 1.09 nm² by 25 Å, with a dipole correction. Its k-mesh is 2×2 shifted for structures and 3×3 shifted for energies, which are extrapolated from a Gaussian smearing of 0.2 eV. Each energy had a search for lower electronic states. rev-vdW-DF2's also tested for a magnet, and the other methods have spin only where it found one. In a bond or a structure the slab's atoms are marked (s) and the layer's (l), and z is from the slab's highest atom under the layer alone. Atoms count as bonded within 1.22 times the sum of their covalent radii plus 0.1 Å, and hollows of different stacking aren't told apart. Wavenumbers are with the slab held still, so by the reduced mass the stretch of a bond to one of its atoms is too low, by up to about half where that atom is much the lighter. The layer is held still too, so the stretch of a heavy atom's bond to one of its light atoms can be several times too low. The layer serves as the surface. Its atoms stay near their places in the lowest arrangement found in which all touch the slab, and none of the slab's moves by over about 1.8 Å. Each energy is taken against that layer alone. Whatever the equation names is added to the whole layer. Whether such a layer would form, or last at a process's temperature, isn't tested here.", "the_layer_alone_in_rev-vdW-DF2": {"copies_by_their_bonds": {"B to 3 Ir": 8, "B to 2 Ir": 5, "B to 5 Ir": 4, "B to 1 Ir": 1}, "contacts_of_bonding_length_between_copies": {"B–B": 19}, "it_rebuilds_the_face": "It moves atoms of the slab by up to about 1.4 Å."}, "known_errors": ["Against 9 binding energies of H, O and small molecules on Ru, Rh and Ir, derived from measurements, the mean absolute error was 0.33 eV (29% of the mean size) in rev-vdW-DF2, 0.49 (43%) in r²SCAN+rVV10, 0.33 (29%) in optB88-vdW and 0.29 (25%) in RPBE. In rev-vdW-DF2, all of them were too strong. RPBE's error is mostly that of NH₃ and two alkanes, which it binds too weakly or not at all. In rev-vdW-DF2, 7 differences between them of over 0.2 eV (0.61 on average) were 25% off, and 100% had the right sign. So rev-vdW-DF2 missed our pass mark (0.2 eV and 25%, with differences under 50% off and 85% right in sign). Trends between faces are barely tested. No measured case had a halogen, a precursor or a large ligand, or was on Mo or a compound.", "That check is of clean faces. Among spectators only two values were checked, water's binding among O on Ru and CO's barrier to burning among O on Rh (with 0.44 of a layer, against the measured 0.5), and the mean absolute error was 0.18 eV (20% of the mean size) in rev-vdW-DF2, 0.33 (37%) in r²SCAN+rVV10, 0.18 (21%) in optB88-vdW and 0.27 (30%) in RPBE. These are too few for a pass.", "A lower arrangement may exist. A fragment that is no step's reactant has seldom had such a start.", "Of 161 random states and tops on covered faces, a search twice as long from another seed found one lower by over 0.1 eV for 29 (18%), by 1.12 eV at most, and only a higher one for 25. It found one for 1 of the 2 that had none.", "In 14 random cases with no spin in the narrower cells, VASP's r²SCAN+rVV10 gave the saddles' heights over their two ends within 0.008 eV of this program's on average (1.0% of their mean size), and 0.04 eV at worst."], "search": "The learned potential PET-MAD relaxed 32 starts. Another learned potential relaxed the lowest again, with more starts. DFT relaxed 4 of the proposed structures.", "reaction": "Ir(solid) → Ir*", "its_energy_eV": {"covered": {"rev-vdW-DF2": -0.27, "r²SCAN+rVV10": -0.19, "optB88-vdW": -0.13, "RPBE": -0.29, "range": "0.16 eV, 73% of their mean size (0.14 eV without RPBE)", "signs": "agree"}, "clean": {"rev-vdW-DF2": 0.52, "r²SCAN+rVV10": 0.51, "optB88-vdW": 0.49, "RPBE": 0.47}}, "rise_from_the_clean_face_eV": {"rev-vdW-DF2": -0.79, "r²SCAN+rVV10": -0.7, "optB88-vdW": -0.62, "RPBE": -0.76, "range": "0.17 eV, 24% of their mean size (0.17 eV without RPBE)", "signs": "agree"}, "in_rev-vdW-DF2": {"bonded": "Ir to 4 B and 4 Ir", "bonded_on_the_clean_face": "Ir to 5 Ir", "bonds_to_the_slab_Å": {"Ir1–B(l)": [2.04, 2.06, 2.29, 2.3], "Ir1–Ir(s)": [2.69, 2.73, 2.78, 3.0]}, "bader_charge_e": -0.25, "work_function_eV": {"the_layer_alone": 5.52, "with_it": 5.44}, "wavenumbers_cm-1": "127 131 161", "structure_Å": "Ir1 0.00 0.00 0.66; Ir(s) -0.35 -0.52 -1.96; Ir(s) 2.09 0.32 -1.14; Ir(s) 0.01 2.05 -1.15; Ir(s) -1.74 -2.26 -0.26; B(l) 1.99 1.11 0.96; B(l) 0.36 -1.82 -0.23; B(l) -1.88 -0.08 -0.13; B(l) 0.69 2.16 0.96"}, "doubts": ["Some of these results are doubtful; see the notes after them."], "notes_on_the_results": {"doubts": ["Ir* moves distant atoms of the slab or the layer by up to 0.67 Å, so its energy may include a change of the face itself.", "In rev-vdW-DF2 1 of 4 starts of Ir* didn't stay as they were. The lowest of those moved an atom of the surface by 1.6 Å, 0.71 eV above the given state."]}, "run_times": ["a search for a fragment's layers with the learned potential PET-MAD (98 atoms): 4,020 s on 16 vCPUs (AMD EPYC).", "anneals by molecular dynamics, and relaxations with a learned potential, and not DFT (90 atoms): 106 s on one shared H100.", "relaxations with a learned potential, and not DFT, 2 runs (90 to 91 atoms): 2 to 7 s each on one shared H100.", "rev-vdW-DF2 relaxation of a slab in our DFT code, 9 runs (90 to 91 atoms): 110 to 278 s each on 16 vCPUs (AMD EPYC, Intel Xeon).", "rev-vdW-DF2 single point on a slab in our DFT code, with a search for lower electronic states, 3 runs (90 to 91 atoms): 95 to 913 s each on 16 vCPUs (AMD EPYC, Intel Xeon).", "a search for a fragment's poses with the learned potential PET-MAD (91 atoms): 178 s on 16 vCPUs (AMD EPYC).", "r²SCAN+rVV10 single point on a slab in our DFT code, with a search for lower electronic states, 2 runs (90 to 91 atoms): 199 to 254 s each on 16 vCPUs (AMD EPYC).", "optB88-vdW single point on a slab in our DFT code, with a search for lower electronic states, 2 runs (90 to 91 atoms): 82 to 119 s each on 16 vCPUs (AMD EPYC, Intel Xeon).", "RPBE single point on a slab in our DFT code, with a search for lower electronic states, 2 runs (90 to 91 atoms): 38 to 61 s each on 16 vCPUs (AMD EPYC).", "rev-vdW-DF2 force constants of an adsorbate by finite differences in our DFT code (91 atoms): 181 s on 16 vCPUs (Intel Xeon)."]}